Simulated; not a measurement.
{"material": "perovskite BaTiO₃ with 2 Bi for Ba and 2 Sc for Ti in 8 formula units, with its cations in a quasi-random order, stress-free", "wanted": "its permittivity, soft modes and gap, as a capacitor's dielectric", "series": ["perovskite ATiO₃ with 2 Bi for A and 2 Sc for Ti in 8 formula units, with its cations in a quasi-random order, stress-free: A changes", "perovskite BaTiO₃ with 2 M for Ba and 2 Sc for Ti in 8 formula units, with its cations in a quasi-random order, stress-free: M changes", "perovskite BaTiO₃ with n times 1 Bi for Ba and 1 Sc for Ti, with its cations in a quasi-random order, stress-free: the share changes"], "method": "Plane-wave PAW DFT in VASP 6.6.1 (a patched build, r10 and r13), at 0 K and without spin, in a neutral periodic cell, Ba₆Bi₂Ti₆Sc₂O₂₄. It has a cutoff of 600 eV, mostly the GW potentials, a correction for Pulay stress, and 8 k-points, moved a quarter of a step off Γ. Its cations' order is the one in that cell whose pair correlations are nearest to a random alloy's. The learned potential PET-MAD searched for distortions from 34 shaken starts, and PBEsol relaxed its lowest 2 minima and went on from the lowest. As the cell repeats, its added Bi and Sc atoms form endless rows of sites under 4 Å apart. Each functional relaxed the atoms and the lattice itself, and went on downhill wherever a vibration at Γ was unstable, alone or with a strain, whose stiffness was taken from the learned potential. So only distortions with this cell's period were tried. PBEsol then relaxed the cell again from the forms into which a field of 1 MV/cm, in any functional, had switched it while storing under a quarter of its work. The forms that the field gave in r²SCAN+rVV10 were also relaxed in their own functional. The other functionals relaxed PBEsol's lowest too, and each kept its own lowest. Force constants are by central differences: along all 117 directions in PBEsol, and along the soft and polar ones (23 in r²SCAN+rVV10 and 16 in the LDA) in the others, with PBEsol's between the rest. Optical permittivities and Born charges are by perturbation theory, which VASP doesn't have for meta-GGAs. So each permittivity that is labelled r²SCAN+rVV10 has that functional's structure and forces, but PBEsol's optical part and Born charges on that structure. For fields of 1 MV/cm, the atoms are relaxed at fixed strain under the field's forces on their zero-field Born charges, with the symmetry that the field leaves. Gaps are on a finer mesh through Γ. A hybrid's is for the r²SCAN+rVV10 structure, as PBEsol's gap there plus the hybrid's change from it on a coarse mesh. The dielectric-dependent hybrid is PBE0 with its share of exact exchange set to 1 over PBEsol's mean optical permittivity there.", "definitions": "Permittivities are relative and at fixed strain, for one domain with classical ions at 0 K, and have no part from moving walls, hopping defects or carriers. a, b and c are the conventional axes of the ideal perovskite structure, as this cell deforms them. Where it shears them, values along a, b and c are along the three perpendicular directions that lie nearest to them. A mean is a third of the trace. A numerical range is for every force constant being 0.1 eV/Å² stiffer or softer, and a permittivity is given as over a value where a direction that carries a dipole is too flat to resolve. The permittivity between two fields is the change in electric displacement over the change in field, each applied to the relaxed cell. An axis's soft mode is the lowest transverse vibration that gives at least a tenth of the ions' permittivity along it, or else the one that gives most. Where several give about a tenth, a slight change in the forces can change which that is. A negative frequency is an imaginary one. A polar distortion is one that allows a polarisation which the ions on their ideal sites wouldn't, and may be only a dopant's off-centring. Shifts are from the nearest ideal sites, less the anions' mean shift. Their polarisation has no part from the electrons, and includes that of the atoms that move around a dopant or vacancy, which isn't ferroelectricity. Space groups hold within 0.012 Å, and coordinations are Hoppe's effective ones. A cell's framework is the bonds of the cations on Ti's sites, up to 1.3 times each one's mean length. The cell counts as its phase while it keeps most of the ideal framework's bonds, gains few others, and keeps roughly its shape, so it may be tilted, distorted, or rebuilt around a dopant.", "known_errors": ["Against measurements, where the first method is judged by marks that were set beforehand. In these checks alone, a cell with any polar distortion counts as having a 1/ε of 0, since none of the measured crystals is ferroelectric.", "1/ε of titanates and KTaO₃ at room temperature, in r²SCAN+rVV10, PBEsol and the LDA: 5 values are off by a mean 46%, 61% and 32%, or with signs −43%, −61% and −12% (mark 20%). That misses. Scored again afterwards, with each polar cell's own permittivity: 5 values are off by a mean 36%, 42% and 32%, or with signs −33%, −41% and −12%.", "1/ε of rutile, titanates and BaZrO₃ under 50 K, in r²SCAN+rVV10, PBEsol and the LDA: 6 values are off by a mean 32%, 49% and 31%, or with signs −27%, −49% and −2.7% (mark 20%). That misses.", "1/ε between undoped oxides or their axes, in r²SCAN+rVV10, PBEsol and the LDA: 20 changes are off by 23%, 24% and 26% of their mean size (mark 50%); the sign is right in 20, 20 and 20 of 20 (mark 80%). That passes. Scored again afterwards, with each polar cell's own permittivity: 20 changes are off by 24%, 26% and 26% of their mean size; the sign is right in 20, 19 and 20 of 20.", "1/ε with doping or alloying, in rutile, perovskites and MgO, where Al in rutile has only a sign, in r²SCAN+rVV10, PBEsol and the LDA: 7 changes are off by 132%, 122% and 136% of their mean size (mark 50%); the sign is right in 8, 5 and 7 of 10 (mark 80%). That misses. Scored again afterwards, with each polar cell's own permittivity: 7 changes are off by 62%, 72% and 63% of their mean size; the sign is right in 8, 6 and 7 of 10.", "Whether a crystal, alloy or strained film is ferroelectric when cold, in r²SCAN+rVV10, PBEsol and the LDA: it's right in 17, 15 and 17 of 19 (mark 80%). That passes.", "SrTiO₃'s permittivity between ±1 MV/cm at room temperature, from a fit that is probably extrapolated, and which of two directions in rutile a field lowers more, in r²SCAN+rVV10, PBEsol and the LDA: 1 value is off by 39%, 54% and 17%, or with signs 39%, 54% and 17% (mark 30%); the sign is right in 1, 1 and 1 of 1 (mark 100%). That misses.", "Undoped oxides' soft modes at room temperature, in r²SCAN+rVV10, PBEsol and the LDA: 11 values are off by a mean 17%, 27% and 15%, or with signs −14%, −27% and −9% (mark 15%). That misses.", "Undoped oxides' lattice constants at room temperature, in r²SCAN+rVV10, PBEsol and the LDA: 12 values are off by a mean 0.2%, 0.3% and 1.2%, or with signs −0.2%, −0.3% and −1.2% (mark 0.5%). That passes.", "Undoped oxides' optical permittivity, which for the first method is PBEsol's on its structure, in r²SCAN+rVV10, PBEsol and the LDA: 7 values are off by a mean 15%, 16% and 15%, or with signs 15%, 16% and 15% (mark 10%). That misses.", "Undoped oxides' gaps, mostly optical ones, in HSE06, the dielectric-dependent hybrid, r²SCAN+rVV10, PBEsol and the LDA: 18 values are off by a mean 8%, 6%, 29%, 42% and 40%, or with signs −2.6%, 3.0%, −29%, −42% and −40% (mark 10%); 11 changes are off by 38%, 20%, 38%, 48% and 43% of their mean size (mark 50%); the sign is right in 10, 11, 10, 9 and 10 of 11 (mark 80%). That passes.", "A ferroelectric cell's permittivity is that of one frozen domain. So a dopant or strain that makes it more polar can lower it here, and yet raise it at room temperature, by bringing the Curie point nearer. No such permittivity has a check against measurements.", "A finer k-mesh moved a soft mode's force constant by up to 0.1 eV/Å² in rutile, anatase and SrTiO₃, which is about 3% of a permittivity of 100, and 30% of one of 1,000. Equivalent axes can differ by as much. Four cases were repeated whole on finer meshes, which moved their gaps by under 1%.", "In the first 63 repeats in Quantum ESPRESSO, with other potentials, PBEsol's 1/ε differed by a median 3%. Soft crystals differed more: KTaO₃'s permittivity was about 330 here and 2,500 there, and BaO's 109 and 75.", "A doped cell is one arrangement, and not an average over them. So the arrangement, and the cell's shape, can decide the sign of a change, and of a trend with the share.", "The learned potential slightly favours polar forms. Of the first 135 cells that were searched again from another seed, two ended lower, by 1 and 4 meV per formula unit. "], "doubts": ["Some of these results are doubtful; see the notes after them."], "static_permittivity_along_a_b_c": {"r²SCAN+rVV10": [19.1, 71.5, 71.5], "PBEsol": [26.5, 70.1, 70.1], "LDA": [27.2, 74.6, 74.6]}, "mean_static_permittivity": {"r²SCAN+rVV10": 54.1, "PBEsol": 55.6, "LDA": 58.8}, "principal_static_permittivities": {"r²SCAN+rVV10": [18.3, 57.0, 86.9], "PBEsol": [21.6, 50.9, 94.2], "LDA": [22.6, 54.6, 99.0]}, "optical_permittivity_along_a_b_c": {"PBEsol on the r²SCAN+rVV10 structure": [5.35, 5.82, 5.82], "PBEsol": [5.42, 5.84, 5.84], "LDA": [5.59, 5.96, 5.96]}, "along c (the most polarisable axis in PBEsol)": {"static_permittivity's_numerical_range": {"r²SCAN+rVV10": [68.6, 74.9], "PBEsol": [66.6, 74.2], "LDA": [70.6, 79.5]}, "permittivity_between_fields_of_±1_MV_per_cm": {"r²SCAN+rVV10": 71.7, "PBEsol": 107, "LDA": 112}, "polarisation_gained_in_each_field_uC_per_cm2": {"r²SCAN+rVV10": [6.43, 6.09], "PBEsol": [13.46, 5.39], "LDA": [8.84, 10.81]}, "energy_stored_in_each_field_J_per_cm3": {"r²SCAN+rVV10": [3.22, 3.04], "PBEsol": [6.43, 2.6], "LDA": [5.08, 5.87]}}, "soft_mode_along_a_b_c_per_cm": {"r²SCAN+rVV10": [168, 71, 71], "PBEsol": [44, 62, 62], "LDA": [58, 58, 58]}, "its_share_of_the_ions'_permittivity": {"r²SCAN+rVV10": [0.34, 0.14, 0.14], "PBEsol": [0.17, 0.14, 0.14], "LDA": [0.14, 0.24, 0.24]}, "the_cell's_lowest_and_highest_optical_vibration_per_cm": {"PBEsol": [44, 783]}, "gap_eV": {"r²SCAN+rVV10": 2.9, "PBEsol": 2.54, "LDA": 2.49, "HSE06": 4.08, "dielectric-dependent hybrid": 4.14}, "dielectric-dependent_hybrid's_share_of_exact_exchange": 0.177, "space_group": {"r²SCAN+rVV10": "Cm, with a polar distortion", "PBEsol": "Cm, with a polar distortion", "LDA": "Cm, with a polar distortion"}, "a_b_c_A": {"r²SCAN+rVV10": [4.155, 3.989, 3.989], "PBEsol": [4.132, 3.981, 3.981], "LDA": [4.059, 3.95, 3.95]}, "angles_deg": {"r²SCAN+rVV10": [90.1, 89.7, 90.3], "PBEsol": [90.1, 89.5, 90.5], "LDA": [90.1, 89.6, 90.4]}, "volume_per_formula_unit_A3": {"r²SCAN+rVV10": 66.13, "PBEsol": 65.47, "LDA": 63.33}, "mean_polar_shift_of_Ti_along_a_b_c_A": {"r²SCAN+rVV10": [-0.259, 0.01, -0.01], "PBEsol": [-0.244, 0.042, -0.042], "LDA": [-0.214, 0.041, -0.041]}, "polarisation_of_the_ions'_shifts_by_formal_charges_uC_per_cm2": {"r²SCAN+rVV10": 41.4, "PBEsol": 40.6, "LDA": 37.4}, "mean_angle_at_the_anions_that_join_octahedra_deg": {"r²SCAN+rVV10": 169.8, "PBEsol": 168.8, "LDA": 169.7}, "what_explains_them_in_r²SCAN+rVV10": {"by_element": {"Bi": {"mean_bond_A": 2.297, "shortest_bond_A": 2.236, "coordination": 4.4, "largest_shift_A": 0.77, "mean_PBEsol_born_charge_along_a_b_c_e": [3.65, 4.6, 4.6]}, "Ba": {"mean_bond_A": 2.858, "shortest_bond_A": 2.783, "coordination": 11.6, "largest_shift_A": 0.17, "mean_PBEsol_born_charge_along_a_b_c_e": [2.75, 2.89, 2.89]}, "Ti": {"mean_bond_A": 1.921, "shortest_bond_A": 1.781, "coordination": 4.8, "largest_shift_A": 0.27, "mean_PBEsol_born_charge_along_a_b_c_e": [5.03, 5.91, 5.91]}, "Sc": {"mean_bond_A": 2.09, "shortest_bond_A": 2.019, "coordination": 5.9, "largest_shift_A": 0.15, "mean_PBEsol_born_charge_along_a_b_c_e": [4.6, 4.63, 4.63]}, "O": {"largest_shift_A": 0.15, "mean_PBEsol_born_charge_along_a_b_c_e": [-2.63, -2.97, -2.97]}}, "framework's_bonds": {"ideal": 48, "lost": 0, "new": 0}, "valence_edge": {"over_the_mean_potential_at_the_oxygen_cores_eV": 122.12, "elements'_shares": {"O": 0.98}}, "conduction_edge": {"over_the_mean_potential_at_the_oxygen_cores_eV": 125.01, "elements'_shares": {"Ti": 0.87, "O": 0.06, "Sc": 0.05}}}, "changes": {"from": "perovskite BaTiO₃, stress-free", "1000 over the mean static permittivity": {"r²SCAN+rVV10": -2.0, "PBEsol": 0.1, "LDA": 5.8, "methods_agree_on_the_sign": "no"}, "the permittivity between fields of ±1 MV/cm along the most polarisable axis": {"r²SCAN+rVV10": 18.3, "PBEsol": 40.6, "LDA": -147.0, "methods_agree_on_the_sign": "no"}, "the gap, in eV": {"r²SCAN+rVV10": 0.15, "PBEsol": 0.22, "LDA": 0.36, "HSE06": 0.21, "dielectric-dependent hybrid": 0.26, "methods_agree_on_the_sign": "yes"}}, "r²SCAN+rVV10_structure": {"cell_A": [[8.31, -0.02, 0.02], [-0.02, 7.979, -0.01], [0.02, -0.01, 7.979]], "fractional_positions": {"Bi": "0.9207 0.0038 0.9962; 0.4207 0.0038 0.9962", "Ba": "0.9946 0.0027 0.5004; 0.9946 0.4996 0.9973; 0.9921 0.4985 0.5015; 0.4946 0.0027 0.5004; 0.4946 0.4996 0.9973; 0.4921 0.4985 0.5015", "Ti": "0.2316 0.2551 0.2531; 0.2328 0.7496 0.2504; 0.2316 0.7469 0.7449; 0.7316 0.2551 0.2531; 0.7328 0.7496 0.2504; 0.7316 0.7469 0.7449", "Sc": "0.2449 0.2515 0.7485; 0.7449 0.2515 0.7485", "O": "0.2713 0.2358 0.0112; 0.0159 0.2504 0.2479; 0.2712 0.9960 0.2417; 0.2548 0.2451 0.4866; 0.0019 0.2486 0.7514; 0.2713 0.9888 0.7642; 0.2712 0.7583 0.0040; 0.0185 0.7488 0.2512; 0.2551 0.5010 0.2459; 0.2551 0.7541 0.4990; 0.0159 0.7521 0.7496; 0.2548 0.5134 0.7549; 0.7713 0.2358 0.0112; 0.5159 0.2504 0.2479; 0.7712 0.9960 0.2417; 0.7548 0.2451 0.4866; 0.5019 0.2486 0.7514; 0.7713 0.9888 0.7642; 0.7712 0.7583 0.0040; 0.5185 0.7488 0.2512; 0.7551 0.5010 0.2459; 0.7551 0.7541 0.4990; 0.5159 0.7521 0.7496; 0.7548 0.5134 0.7549"}}, "notes_on_the_results": {"doubts": ["In PBEsol and the LDA a field of 1 MV/cm polarises it over 50% more than its static permittivity would, so it's probably driven into or near another form, and may not come back.", "In r²SCAN+rVV10, PBEsol and the LDA the cell is polar, so its permittivity may be a frozen ferroelectric's, and far from that at room temperature."]}, "run_times": ["a search with the learned potential PET-MAD, 3 runs (20 to 40 atoms): 81 to 244 s each on 16 vCPUs (AMD EPYC).", "PBEsol relaxation in VASP, 4 runs (40 atoms): 389 to 703 s each on 32 vCPUs (AMD EPYC, Intel Xeon).", "PBEsol forces on displaced atoms in VASP, 8 runs (40 atoms): 1,966 to 3,348 s each on 32 vCPUs (AMD EPYC).", "r²SCAN+rVV10 relaxation in VASP, 5 runs (40 atoms): 1,669 to 3,473 s each on 32 vCPUs (AMD EPYC, Intel Xeon).", "PBEsol permittivity and Born charges by perturbation theory in VASP, 3 runs (40 atoms): 1,875 to 4,613 s each on 32 vCPUs (AMD EPYC).", "r²SCAN+rVV10 forces on displaced atoms in VASP, 10 runs (40 atoms): 958 to 2,333 s each on 32 vCPUs (AMD EPYC, Intel Xeon).", "LDA relaxation in VASP (40 atoms): 520 s on 32 vCPUs (Intel Xeon).", "LDA forces on displaced atoms in VASP, 2 runs (40 atoms): 1,207 to 1,400 s each on 32 vCPUs (AMD EPYC).", "r²SCAN+rVV10 relaxation under constant forces in VASP, 10 runs (40 atoms): 1,244 to 2,081 s each on 32 vCPUs (AMD EPYC).", "PBEsol relaxation under constant forces in VASP, 3 runs (40 atoms): 452 to 1,229 s each on 32 vCPUs (AMD EPYC, Intel Xeon).", "LDA permittivity and Born charges by perturbation theory in VASP (40 atoms): 1,781 s on 32 vCPUs (AMD EPYC).", "LDA relaxation under constant forces in VASP, 3 runs (40 atoms): 627 to 1,248 s each on 32 vCPUs (AMD EPYC).", "r²SCAN+rVV10 levels on a fine mesh in VASP (40 atoms): 1,202 s on 32 vCPUs (Intel Xeon).", "PBEsol levels on a fine mesh in VASP, 2 runs (40 atoms): 593 to 703 s each on 32 vCPUs (AMD EPYC).", "LDA levels on a fine mesh in VASP (40 atoms): 874 s on 32 vCPUs (AMD EPYC).", "HSE06 single point in VASP, 3 runs (20 to 40 atoms): 410 to 1,380 s each on 32 vCPUs (AMD EPYC).", "dielectric-dependent hybrid single point in VASP (40 atoms): 1,048 s on 32 vCPUs (AMD EPYC).", "PBEsol relaxation in VASP, 9 runs (20 atoms): 127 to 335 s each on 16 vCPUs (AMD EPYC, Intel Xeon).", "PBEsol forces on displaced atoms in VASP, 6 runs (20 atoms): 767 to 1,398 s each on 16 vCPUs (AMD EPYC, Intel Xeon).", "r²SCAN+rVV10 relaxation in VASP, 4 runs (20 atoms): 628 to 1,327 s each on 16 vCPUs (AMD EPYC, Intel Xeon).", "PBEsol permittivity and Born charges by perturbation theory in VASP, 3 runs (20 atoms): 1,120 to 1,211 s each on 16 vCPUs (AMD EPYC, Intel Xeon).", "r²SCAN+rVV10 forces on displaced atoms in VASP, 4 runs (20 atoms): 716 to 1,034 s each on 16 vCPUs (AMD EPYC, Intel Xeon).", "LDA relaxation in VASP, 5 runs (20 atoms): 139 to 851 s each on 16 vCPUs (AMD EPYC, Intel Xeon).", "LDA forces on displaced atoms in VASP, 4 runs (20 atoms): 486 to 638 s each on 16 vCPUs (AMD EPYC).", "PBEsol levels on a fine mesh in VASP, 2 runs (20 atoms): 255 to 291 s each on 16 vCPUs (AMD EPYC)."]}